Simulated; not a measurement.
{"formula": "Ti6VZn5", "space_group": "Cmmm", "property": "plasma frequency and Fermi velocity", "method": {"name": "r²SCAN", "program": "The DFT code and BoltzTraP2 26.3.1", "known_error": "In our tests on 28 metals, its plasma frequencies missed the measured ones by 13% in the median and were mostly too high, most of all in the magnets Fe and FeSn, at 1.7 and 2.6 times the measured."}, "notes": ["BoltzTraP2 interpolated the bands from 1776 irreducible k-points. The sums over the Fermi surface are at 300 K, without spin–orbit coupling. The plasma frequency is Drude's, unscreened. All electrons are taken to have one mean free path λ, which isn't calculated. Correlations that make electrons heavier are left out.", "These are the figures of the magnetic order that is given, and can change much with that order.", "The remaining notes are on the crystal's structure and ground state.", "r²SCAN can give a metal moments that are too large, or that the real one lacks, and can choose the wrong order."], "values": {"plasma_frequency_eV": 1.54, "rms_fermi_velocity_1e5_m_per_s": 1.73, "resistivity_times_mean_free_path_1e-16_ohm_m2": 39.4, "lowest_plasma_frequency_eV": 1.31, "highest_plasma_frequency_eV": 1.75, "resistivity_times_mean_free_path_along_best_axis_1e-16_ohm_m2": 30.5, "resistivity_times_mean_free_path_along_worst_axis_1e-16_ohm_m2": 57.6}, "structure": {"cell": {"a": 4.457, "b": 13.365, "c": 6.222}, "sites": [["Ti", "4k", 0, 0, 0.2461], ["Ti", "8n", 0, 0.3334, 0.2442], ["V", "2b", 0.5, 0, 0], ["Zn", "2c", 0.5, 0, 0.5], ["Zn", "4i", 0, 0.1621, 0], ["Zn", "4j", 0, 0.1668, 0.5]], "relaxed_in": "r²SCAN", "starting_structure": "a calculated one from the Alexandria database"}, "ground_state": {"method": "r²SCAN", "program": "dft", "energy_above_hull_meV_per_atom": 19, "magnetic_order": "antiferromagnetic"}, "notes_on_the_results": {"notes": ["The plasma frequency is 1.75 eV along a, 1.52 along b and 1.31 along c, with a root mean square of 1.54. On their own k-mesh, these sums have 0.46 states per eV and atom at the Fermi level.", "The resistivity times λ is 30.5 × 10⁻¹⁶ Ω m² along a, 38.6 along b and 57.6 along c, with a harmonic mean of 39.4."]}, "run_times": {"this_property": ["r²SCAN single point with band energies, 13 runs (24 atoms, 288 k-points, spin-polarised): from 62 s (bands at 50 k-points) to 3.5 min (bands at 342 k-points) on 16 vCPUs, summing to 30 min.", "BoltzTraP2, band interpolation and Boltzmann transport, 5 runs (24 atoms, 24 bands): from 7 s (258 irreducible k-points) to 28 s (1,776 irreducible k-points) on 4 vCPUs (Intel Xeon), summing to 61 s.", "Together these used 8.1 vCPU-hours."]}}